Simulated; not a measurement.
{"material": "amorphous SiO₂/largely crystalline HfO₂ with an oxide layer of 50% B and 50% Dy", "family": "dipole layers between amorphous silica and largely crystalline hafnia", "design": {"dopant": "B", "codopant": "Dy", "share": 50}, "added_cations_1e14_per_cm2": {"B": 3.63, "Dy": 3.63}, "method": "Learned potentials made this structure. NEP89 quenched the two films, and PET-MAD relaxed them, and then, with every mass set to 25 u, melted the middle of the stack at 5000 K, held it at 3200 K for 4.5 ps, cooled it to 1400 K in 9 ps and then to 100 K, and relaxed it. r²SCAN in our DFT code at 500 eV (PAW, Γ point, dipole correction) then relaxed it for up to 12 steps, towards 0.12 eV/Å. Atoms tagged 0 stayed where the potentials put them, and those tagged 2 moved as one body. The undoped stacks' and crystalline oxides' values were calculated beforehand in our DFT code, with the same PAW files. A threshold shift is the vacuum step of a blank, which is the same stack with a layer of HfO₂, less this stack's. The learned potential is poor for open 4f shells, so it melted Y in place of Dy, and only the DFT relaxation tells the two apart. There Dy is trivalent, with its 4f electrons held in the core, so their levels are left out of the gap.", "check_against_measurements": "This method missed its check: for six elements, differences between mean shifts were 0.32 V off, where 0.25 was allowed and predicting no change gives 0.44. That supports a large change's direction, and not its size. The other quantities are unchecked. No measured shift was compared for B. Measured with Dy alone, in other stacks: about −0.25 V from a 1 nm cap, of which an unknown share reached the interface (Van Elshocht et al., Journal of Vacuum Science and Technology B 27, 209, 2009).", "limits": "There is no silicon channel, gate metal or fixed charge, and the layer was put at the interface by hand. The potentials have no explicit long-range electrostatics. PET-MAD's energies favour large dipoles more than r²SCAN's do, so it probably exaggerates differences between layers. The slab's free faces can set its gap. The melt's height is fixed by an assumed volume for each oxide, which the added thickness mostly repeats.", "note": "This is one small glass. Its step scatters from glass to glass by 0.6 to 1.2 V, depending on the layer, so only the mean of many is a prediction. A state's shares are as our DFT code divides it among the atoms, and another division would give other shares.", "caution": "Some of these results are doubtful; see the notes after them.", "zero_of_the_shifts": "The blank only adds HfO₂ to HfO₂, which should shift nothing, yet its vacuum step lies 0.26 ± 0.05 V from that of the stack with no layer, for an unknown cause. So the zero of these shifts is unsure by about that much, and those from the blank were mostly more negative than the measured ones.", "threshold_shift_of_all_cells_V": {"mean": -0.361, "standard_error": 0.077, "cells": 128, "mean_from_the_stack_with_no_layer": -0.097}, "r2SCAN": {"vacuum_step_hafnia_less_silica_eV": -1.484, "slab_gap_eV": 3.746, "highest_filled_state_shares": {"O": 0.93, "Si": 0.0, "Hf": 0.04, "B": 0.02, "Dy": 0.02}, "lowest_empty_state_shares": {"O": 0.39, "Si": 0.0, "Hf": 0.61, "B": 0.0, "Dy": 0.0}, "threshold_shift_V": 0.255, "largest_force_left_eV_per_angstrom": 0.104, "dopants": {"B": {"effective_coordination_number": 2.66, "oxygen_bond_angstrom": 1.342, "share_of_its_oxygens_on_Si": 0.0, "share_of_its_oxygens_on_Hf": 0.6}, "Dy": {"effective_coordination_number": 5.1, "oxygen_bond_angstrom": 2.276, "share_of_its_oxygens_on_Si": 0.22, "share_of_its_oxygens_on_Hf": 0.61}}, "Si_O_Si_bridges": 46, "oxygens_on_one_Si": 4, "O_O_bonds": 0}, "structure_from_the_learned_potentials": {"cell_angstrom": [10.5, 10.5, 29.0], "elements": "O Si O O Si Si O O O O O Si O Si O Si O O Si O O O O Si Si O Si O Si O Si O O O Si Si O O Si O O O Si O Si O Si Si Si O O O Si Si O O O Si O O O O O O O Si O O O O O O O O O Hf Hf O O O O O O O O Hf O O O O O O O Hf O O O O O O Hf Hf O O O O Hf O Hf Hf O O O Hf Hf O O O O Hf O O O Hf O Hf O O O Hf Hf Hf O Hf O Hf O Hf Hf Hf Hf O O Hf O B O O B O O B O O O Dy O B O Dy O Dy O Dy", "tags": "10000011001001100010110110111100101010111001000100110000111000100000101021221112222212211222121221111221111112211112122111212222222222111122111111111111111111111111", "positions_angstrom": [[8.329, 9.414, 9.73], [5.124, 1.172, 6.304], [5.323, 3.706, 8.642], [8.865, 1.651, 6.007], [7.66, 2.62, 6.526], [10.136, 1.412, 6.977], [9.19, 0.834, 13.471], [3.83, 0.314, 10.496], [8.237, 4.099, 6.273], [4.528, 6.225, 8.648], [10.46, 8.56, 12.242], [8.641, 9.618, 8.134], [7.549, 8.554, 5.282], [4.716, 1.305, 11.387], [3.732, 2.555, 11.742], [0.167, 6.698, 8.668], [8.772, 8.165, 7.432], [3.753, 8.69, 9.109], [2.888, 9.981, 9.491], [9.89, 0.076, 7.855], [1.603, 2.517, 10.032], [5.201, 0.672, 12.8], [0.75, 8.021, 7.872], [9.79, 7.211, 11.63], [1.28, 9.507, 11.895], [2.434, 0.303, 8.168], [7.34, 8.579, 10.76], [8.203, 7.373, 11.439], [2.615, 3.419, 10.968], [3.327, 4.477, 10.027], [5.025, 7.752, 8.692], [9.002, 6.321, 5.463], [5.954, 1.805, 10.402], [10.246, 2.674, 8.006], [10.078, 1.446, 12.312], [6.013, 2.256, 8.839], [6.923, 10.305, 14.734], [3.163, 4.462, 7.245], [0.008, 2.684, 9.675], [1.757, 4.34, 11.99], [6.823, 9.409, 12.047], [3.552, 1.296, 5.924], [1.809, 5.321, 6.942], [3.163, 6.358, 14.718], [9.44, 5.14, 6.492], [1.423, 5.681, 8.495], [2.34, 0.419, 6.558], [0.143, 4.393, 11.92], [8.935, 7.883, 5.823], [7.305, 10.165, 7.409], [2.565, 8.92, 12.642], [10.29, 3.062, 12.87], [4.047, 4.688, 8.637], [1.264, 8.144, 6.323], [5.156, 1.198, 7.942], [0.493, 4.634, 6.222], [6.154, 7.965, 9.845], [6.008, 9.86, 13.416], [9.74, 1.614, 10.69], [9.471, 5.82, 7.969], [0.996, 1.225, 6.152], [10.416, 8.448, 5.419], [10.105, 4.112, 10.395], [2.024, 6.709, 6.076], [6.22, 2.295, 5.814], [6.49, 9.203, 6.361], [7.465, 2.416, 8.13], [5.609, 8.139, 7.217], [10.443, 7.054, 10.177], [2.268, 9.375, 6.035], [1.546, 9.556, 10.297], [5.518, 10.246, 5.626], [4.309, 5.082, 23.668], [3.821, 3.55, 18.582], [6.794, 10.331, 21.9], [8.268, 3.332, 23.287], [7.428, 7.021, 19.735], [6.59, 6.798, 17.99], [9.09, 3.662, 18.77], [1.544, 3.328, 21.901], [4.311, 8.58, 23.664], [6.791, 3.332, 21.905], [9.516, 3.34, 21.7], [4.312, 1.581, 23.665], [1.175, 5.037, 20.006], [5.679, 5.082, 22.195], [4.269, 10.333, 21.708], [2.664, 3.224, 15.234], [5.172, 8.645, 14.111], [1.544, 6.828, 21.904], [1.869, 1.576, 23.715], [9.564, 1.583, 23.653], [8.371, 1.304, 19.427], [0.43, 5.079, 22.186], [9.143, 6.471, 18.777], [7.123, 8.582, 23.716], [1.868, 5.076, 23.716], [8.819, 8.707, 16.587], [0.684, 8.566, 20.088], [3.232, 1.418, 19.877], [9.998, 1.717, 18.315], [0.433, 8.577, 22.184], [4.265, 6.834, 21.709], [9.179, 1.58, 16.46], [6.056, 8.553, 20.126], [6.342, 3.233, 17.982], [4.573, 1.697, 18.292], [0.293, 10.273, 18.188], [2.85, 8.388, 14.516], [0.434, 1.578, 22.183], [7.124, 1.58, 23.715], [0.992, 8.587, 15.011], [6.142, 0.264, 17.78], [6.965, 10.295, 19.566], [2.189, 3.194, 19.729], [1.869, 8.579, 23.715], [2.827, 0.642, 17.638], [6.793, 6.831, 21.905], [1.546, 10.329, 21.898], [10.48, 5.068, 18.09], [7.358, 3.733, 15.053], [1.07, 6.922, 18.04], [9.562, 5.084, 23.661], [7.375, 3.192, 19.667], [9.564, 8.58, 23.656], [8.27, 6.83, 23.288], [4.264, 3.337, 21.71], [9.516, 6.832, 21.699], [7.122, 5.081, 23.718], [3.014, 3.327, 23.294], [8.27, 10.33, 23.285], [5.681, 1.581, 22.193], [9.52, 10.332, 21.699], [3.016, 10.327, 23.291], [8.41, 8.871, 19.368], [5.181, 5.274, 18.012], [0.72, 1.644, 20.074], [2.264, 7.064, 19.695], [3.016, 6.827, 23.294], [5.682, 8.582, 22.193], [1.958, 10.326, 19.499], [5.912, 1.61, 20.057], [6.454, 5.08, 19.982], [9.985, 8.336, 18.212], [1.256, 0.846, 15.815], [4.018, 5.954, 15.636], [10.32, 4.726, 16.215], [1.04, 3.148, 18.022], [2.444, 0.328, 16.308], [3.265, 9.98, 15.656], [7.339, 6.253, 15.083], [7.392, 4.994, 15.064], [10.074, 5.812, 12.447], [4.402, 4.614, 16.043], [0.957, 0.544, 12.377], [6.565, 8.121, 16.012], [3.8, 6.042, 19.059], [3.858, 3.295, 15.779], [4.723, 6.794, 16.456], [6.959, 1.706, 15.976], [4.672, 2.249, 16.204], [9.963, 10.046, 15.171], [3.149, 8.798, 19.401], [0.583, 2.971, 15.305]]}, "structure_after_r2SCAN": {"cell_angstrom": [10.5, 10.5, 29.0], "elements": "O Si O O Si Si O O O O O Si O Si O Si O O Si O O O O Si Si O Si O Si O Si O O O Si Si O O Si O O O Si O Si O Si Si Si O O O Si Si O O O Si O O O O O O O Si O O O O O O O O O Hf Hf O O O O O O O O Hf O O O O O O O Hf O O O O O O Hf Hf O O O O Hf O Hf Hf O O O Hf Hf O O O O Hf O O O Hf O Hf O O O Hf Hf Hf O Hf O Hf O Hf Hf Hf Hf O O Hf O B O O B O O B O O O Dy O B O Dy O Dy O Dy", "tags": "10000011001001100010110110111100101010111001000100110000111000100000101021221112222212211222121221111221111112211112122111212222222222111122111111111111111111111111", "positions_angstrom": [[8.352, 9.414, 9.723], [5.124, 1.172, 6.304], [5.323, 3.706, 8.642], [8.865, 1.651, 6.007], [7.66, 2.62, 6.526], [10.136, 1.412, 6.977], [8.845, 0.884, 13.18], [3.766, 0.342, 10.482], [8.237, 4.099, 6.273], [4.528, 6.225, 8.648], [10.344, 8.609, 12.197], [8.641, 9.618, 8.134], [7.549, 8.554, 5.282], [4.64, 1.367, 11.34], [3.665, 2.604, 11.718], [0.167, 6.698, 8.668], [8.772, 8.165, 7.432], [3.753, 8.69, 9.109], [2.858, 9.97, 9.481], [9.89, 0.076, 7.855], [1.537, 2.536, 10.041], [5.13, 0.766, 12.759], [0.75, 8.021, 7.872], [9.718, 7.232, 11.605], [1.141, 9.567, 11.797], [2.434, 0.303, 8.168], [7.319, 8.594, 10.697], [8.132, 7.405, 11.449], [2.544, 3.462, 10.95], [3.284, 4.49, 10.003], [5.025, 7.752, 8.692], [9.002, 6.321, 5.463], [5.916, 1.826, 10.399], [10.246, 2.674, 8.006], [9.859, 1.488, 12.144], [6.013, 2.256, 8.839], [6.797, 10.225, 14.513], [3.163, 4.462, 7.245], [-0.037, 2.732, 9.632], [1.659, 4.376, 11.948], [6.69, 9.498, 11.854], [3.552, 1.296, 5.924], [1.809, 5.321, 6.942], [2.931, 6.323, 14.172], [9.44, 5.14, 6.492], [1.423, 5.681, 8.495], [2.34, 0.419, 6.558], [0.052, 4.433, 11.842], [8.935, 7.883, 5.823], [7.305, 10.165, 7.409], [2.448, 9.015, 12.506], [10.136, 3.08, 12.726], [4.047, 4.688, 8.637], [1.264, 8.144, 6.323], [5.156, 1.198, 7.942], [0.493, 4.634, 6.222], [6.181, 7.925, 9.79], [5.865, 9.871, 13.209], [9.601, 1.665, 10.532], [9.471, 5.82, 7.969], [0.996, 1.225, 6.152], [10.416, 8.448, 5.419], [10.05, 4.171, 10.31], [2.024, 6.709, 6.076], [6.22, 2.295, 5.814], [6.49, 9.203, 6.361], [7.465, 2.416, 8.13], [5.609, 8.139, 7.217], [10.4, 7.071, 10.167], [2.268, 9.375, 6.035], [1.458, 9.596, 10.212], [5.518, 10.246, 5.626], [3.918, 5.262, 23.131], [3.477, 3.699, 17.99], [6.402, 10.51, 21.364], [7.877, 3.511, 22.751], [7.103, 7.202, 19.238], [6.282, 6.92, 17.499], [8.758, 3.819, 18.269], [1.152, 3.508, 21.365], [3.92, 8.76, 23.128], [6.399, 3.512, 21.368], [9.124, 3.519, 21.163], [3.92, 1.76, 23.128], [0.832, 5.188, 19.494], [5.287, 5.262, 21.658], [3.877, 10.513, 21.171], [2.468, 3.364, 14.816], [5.012, 8.633, 13.8], [1.152, 7.007, 21.367], [1.478, 1.756, 23.178], [9.172, 1.763, 23.117], [8.038, 1.487, 18.985], [0.039, 5.258, 21.65], [8.819, 6.632, 18.301], [6.732, 8.762, 23.179], [1.477, 5.255, 23.18], [8.614, 8.733, 16.078], [0.358, 8.738, 19.577], [2.909, 1.614, 19.373], [9.647, 1.868, 17.87], [0.042, 8.757, 21.648], [3.874, 7.013, 21.173], [8.934, 1.691, 16.007], [5.718, 8.73, 19.603], [6.034, 3.431, 17.494], [4.291, 1.858, 17.777], [-0.016, 10.433, 17.668], [2.716, 8.399, 14.338], [0.042, 1.757, 21.647], [6.733, 1.76, 23.178], [0.885, 8.653, 14.881], [5.887, 0.468, 17.303], [6.656, 10.462, 19.076], [1.875, 3.366, 19.19], [1.478, 8.759, 23.179], [2.561, 0.791, 17.171], [6.401, 7.01, 21.369], [1.155, 10.508, 21.362], [10.133, 5.23, 17.586], [7.161, 3.702, 14.442], [0.764, 7.047, 17.557], [9.171, 5.263, 23.124], [7.043, 3.371, 19.172], [9.172, 8.759, 23.119], [7.878, 7.009, 22.752], [3.872, 3.516, 21.173], [9.125, 7.012, 21.163], [6.73, 5.26, 23.181], [2.623, 3.507, 22.757], [7.878, 10.509, 22.749], [5.289, 1.76, 21.657], [9.128, 10.511, 21.163], [2.624, 10.507, 22.754], [8.069, 9.037, 18.802], [4.865, 5.401, 17.519], [0.4, 1.82, 19.554], [1.951, 7.208, 19.201], [2.624, 7.007, 22.757], [5.29, 8.761, 21.656], [1.662, 10.496, 18.976], [5.568, 1.794, 19.546], [6.093, 5.254, 19.483], [9.717, 8.465, 17.726], [1.076, 0.948, 15.316], [3.801, 5.989, 15.095], [9.967, 4.906, 15.725], [0.706, 3.29, 17.469], [2.251, 0.446, 15.831], [3.146, 10.134, 15.243], [7.072, 6.212, 14.639], [7.16, 4.959, 14.547], [9.989, 5.834, 12.408], [4.3, 4.695, 15.487], [0.721, 0.57, 12.295], [6.416, 8.105, 15.577], [3.456, 6.16, 18.561], [3.696, 3.396, 15.278], [4.366, 6.91, 15.958], [6.733, 1.74, 15.449], [4.48, 2.334, 15.691], [9.811, 10.128, 14.804], [2.812, 8.945, 18.87], [0.407, 3.104, 15.03]]}, "notes_on_the_results": {"known_limit": "Where our DFT code holds a lanthanide's 4f shell in the core, it uses pslibrary's PAW files with an added f projector. That projector was set by agreement with VASP, so a repeat in VASP isn't wholly independent. "}, "run_times": ["melt and quench of 2 cells with the learned potential PET-MAD, 64 runs (164 atoms): 2,063 to 5,415 s each on 4 vCPUs (AMD EPYC, Intel Xeon).", "r²SCAN relaxation in our DFT code, 128 runs (164 atoms): 121 to 945 s each on 16 vCPUs (AMD EPYC, Intel Xeon).", "HSE06 single point in our DFT code, 4 runs (164 atoms): 488 to 1,310 s each on 16 vCPUs (AMD EPYC, Intel Xeon)."]}